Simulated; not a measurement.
{"formula": "RbMnI3", "space_group": "P-1", "property": "altermagnetism and spin splitting", "method": {"name": "r²SCAN+U+rVV10 (U = 1.7 eV on Mn)", "program": "dft", "known_error": "Its classing of a given order agreed with a second analysis for all 137 antiferromagnets in our tests, so it is as sure as the calculated order and structure."}, "notes": ["The values leave out spin–orbit coupling.", "The remaining notes are on the crystal's structure and ground state.", "In our tests on five chlorides and bromides, the gap in r²SCAN with a U was up to 1.5 eV too narrow.", "With spin–orbit coupling a gap in r²SCAN+U+rVV10 is usually too narrow, so it needn't be nearer the real one than the gap without.", "r²SCAN+U+rVV10 can choose the wrong magnetic order, or give one to a crystal that really has none."], "caution": "The crystal's structure or ground state is in some doubt; see the notes after the results.", "values": {"is_altermagnet": false, "largest_spin_moment_within_a_sphere_μB": 4.46}, "structure": {"cell": {"a": 7.409, "b": 7.565, "c": 8.497, "alpha": 78.05, "beta": 87.29, "gamma": 69.56}, "sites": [["Rb", "2i", 0.2157, 0.4974, 0.2579], ["Mn", "2i", 0.366, 0.1661, 0.834], ["I", "2i", 0.1892, 0.1189, 0.5899], ["I", "2i", 0.242, 0.0157, 0.1271], ["I", "2i", 0.273, 0.5479, 0.8126]], "relaxed_in": "r²SCAN+U+rVV10 (U = 1.7 eV on Mn)", "starting_structure": "a calculated one from the Alexandria database"}, "ground_state": {"method": "r²SCAN+U+rVV10", "program": "dft", "energy_above_hull_meV_per_atom": 43, "magnetic_order": "antiferromagnetic"}, "notes_on_the_results": {"notes": ["In the calculated order, spins are opposed in all of the Mn–Mn pairs at 3.51 Å. The real crystal's pattern can be another.", "It isn't an altermagnet, since a translation takes one spin's atoms to the other's, which makes the two spins' bands the same at every k-point. None of the orders that were searched is one.", "The remaining notes are on the crystal's structure and ground state.", "The crystal's relaxation moved far from the starting structure.", "Another structure of this formula, one built by analogy in space group C2/m, lies 36 meV per atom below the crystal.", "The ground state's band edges weren't searched for again with spin–orbit coupling, so its gap with that may be too wide."]}}